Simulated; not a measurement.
{"formula": "RbICl4", "space_group": "I4/mcm", "property": "orbital make-up of the electronic states", "method": {"name": "r²SCAN+rVV10, with Löwdin's projections of the states", "program": "our DFT code", "known_error": "In our tests on 61 crystals, our DFT code and VASP agreed within 0.05 eV on a centre and 1 point on a share nine times in ten, but another choice of orbitals often changes a share by 10 to 60% of itself, and typically moves a centre by 0.1 eV, or by 0.3 for an early metal's d and 0.7 for a metal's p."}, "notes": ["Our DFT code projects the states on free atoms' orbitals, made orthogonal by Löwdin's method, and our own script averages over energy, so counts and shares are approximate.", "A shell's centre is the mean energy of the middle 80% of its filled states, over all its element's atoms, and its marks are the means around their 10% and 90% points. Its count includes its share of the bonds, so a formally empty shell has one too.", "Energies are from the valence-band top, and states are counted down to −17 eV. A shell may have gaps between its marks, so its centre is a mean and needn't be a level. Weight in a distant band can pull a mark far out, and the centre too.", "The shares of the highest filled and the lowest empty state are means over any states that are degenerate with them. Those within 0.3 eV can differ, since a flatter band nearby can outweigh that state.", "The rest of the states lies in shells that aren't named, such as most elements' outer s, or in no orbital, as between the atoms. Most metals' empty p shells aren't projected on, so their neighbours' counts and shares take in part of that weight.", "These states are calculated without spin–orbit coupling, which would split I 5p and Rb 4p.", "The remaining notes are on the crystal's structure and ground state.", "The gap of a halide in r²SCAN+rVV10 is typically 25 to 35% too narrow, by our tests."], "values": {"filled_shells": {"Rb 4p": {"electrons_per_atom": 6.0, "centre_eV": -8.66, "lower_mark_eV": -8.7, "upper_mark_eV": -8.6}, "I 5p": {"electrons_per_atom": 3.9, "centre_eV": null, "lower_mark_eV": null, "upper_mark_eV": 0.0}, "Cl 3p": {"electrons_per_atom": 5.5, "centre_eV": -1.59, "lower_mark_eV": -4.0, "upper_mark_eV": -0.6}}, "shares_within_0.3_eV_of_the_valence_band_top_percent": {"Cl 3p": 53, "I 5p": 46, "the rest": 1}, "shares_within_0.3_eV_of_the_conduction_band_bottom_percent": {"I 5p": 48, "Cl 3p": 43, "the rest": 9}, "shares_of_the_highest_filled_state_percent": {"Cl 3p": 54, "I 5p": 45, "the rest": 1}, "shares_of_the_lowest_empty_state_percent": {"I 5p": 46, "Cl 3p": 40, "the rest": 14}}, "structure": {"cell": {"a": 7.632, "c": 13.671}, "sites": [["Rb", "4a", 0, 0, 0.25], ["I", "4d", 0, 0.5, 0], ["Cl", "16l", 0.1667, 0.6667, 0.129]], "relaxed_in": "r²SCAN+rVV10", "starting_structure": "a calculated one from the Open Quantum Materials Database"}, "ground_state": {"method": "r²SCAN+rVV10", "program": "our DFT code", "energy_above_hull_meV_per_atom": 12, "magnetic_order": "none"}, "notes_on_the_results": {"notes": ["Part of I 5p lies far down, among the s bands, which pull its lower mark down to −8.6 eV, and can pull its centre too, which comes out at −3.37 eV, so neither is given as a value.", "The highest energy at which Rb 4p holds most of the states is −8.56 eV, and the next band begins 3.45 eV above that.", "The remaining notes are on the crystal's structure and ground state.", "The crystal lies 12 meV per atom above another structure of this formula, one from Alexandria in space group C2/c."]}, "run_times": {"this_property": ["Our DFT code, r²SCAN+rVV10 single point with density of states (12 atoms, 4×4×4 k-mesh, 9×9×9 k-mesh for the density of states): 18 s on 16 vCPUs (Intel Xeon)."]}}